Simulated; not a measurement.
{"formula": "AgMnIrCl6", "space_group": "P-31c", "property": "magnetic ground state among collinear orders", "method": {"name": "r²SCAN+U (U = 1.7 eV on Mn)", "program": "dft", "known_error": "On oxides and halides with a U in our tests, it told rightly whether a magnet has a net moment or is an antiferromagnet in 158 of 184, missed measured ordered moments by 0.3 μB on average, and gave an order to 10 of 11 that really have none. Its competing phases and elements may have used any of our builds. Put on one zero, their energies agreed within 0.13 meV per atom in nine of ten, but about one magnetic run in fifty ended in another state."}, "notes": ["The moments are spins alone, and a site's is that within a sphere whose radius is about 0.4 of its atom's shortest bond.", "The values with spin–orbit coupling rest on a further run, with no atom moved and the spins started along c. All the others leave it out.", "In our tests on five chlorides and bromides, the gap in r²SCAN with a U was up to 1.5 eV too narrow.", "With spin–orbit coupling a gap in r²SCAN+U is usually too narrow, so it needn't be nearer the real one than the gap without."], "caution": "Some of these results are doubtful; see the notes after them.", "structure": {"cell": {"a": 6.306, "c": 11.825}, "sites": [["Ag", "2b", 0, 0, 0], ["Mn", "2c", "1/3", "2/3", 0.25], ["Ir", "2d", "2/3", "1/3", 0.25], ["Cl", "12i", 0.0217, 0.3675, 0.6346]], "relaxed_in": "r²SCAN+U (U = 1.7 eV on Mn)", "starting_structure": "a calculated one from the Alexandria database"}, "values": {"magnetic_order": "antiferromagnetic", "kind_of_order_is_decided_in_this_method": false, "net_moment_μB_per_formula_unit": 0.0, "site_moments_μB": {"Mn": [4.5, -4.5]}, "with_spin_orbit": {"sizes_of_spin_moments_μB": {"Mn": 4.49}}, "without_it_on_the_same_k_points": {"sizes_of_spin_moments_μB": {"Mn": 4.5}}, "list_of_orders": [{"order": "spins opposed in 2/3 of the Mn–Mn pairs at 6.31 Å and 2/3 at 6.94 Å", "energy_meV_per_magnetic_atom": -0.4}, {"order": "spins opposed in 2/3 of the Mn–Mn pairs at 6.31 Å and half at 6.94 Å", "energy_meV_per_magnetic_atom": -0.3}, {"order": "the ground state's order (spins opposed in none of the Mn–Mn pairs at 6.31 Å and all at 6.94 Å)", "energy_meV_per_magnetic_atom": -0.3}, {"order": "spins opposed in 2/3 of the Mn–Mn pairs at 6.31 Å and 1/3 at 6.94 Å", "energy_meV_per_magnetic_atom": -0.3}, {"order": "parallel spins", "energy_meV_per_magnetic_atom": 0}]}, "ground_state": {"method": "r²SCAN+U", "program": "dft", "energy_above_hull_meV_per_atom": 15}, "notes_on_the_results": {"notes": ["By their coarse meshes of k-points, the list's energies can be several meV off.", "The lowest orders that were compared lie within 1 meV per magnetic atom of each other, so in this method the crystal would order only below about 10 K, if at all, unless other pairs of spins couple more strongly.", "The magnetic order is undecided, since the lowest states are too close to rank with confidence. One of them has a net moment of 5.0 μB per formula unit, and the values are for another. Spins are parallel out to 6.31 Å, and opposed in all of the Mn–Mn pairs at 6.94 Å and in all at 9.38 Å. The spins form alternating (001) layers, 5.9 Å apart. With its spins parallel, the net moment is 5.00 μB per formula unit, which counts the spin outside the spheres too.", "This is the lowest state found from six collinear starts. The list's distances and energies, per Mn, are from rougher runs with fewer k-points, on the structure relaxed from parallel spins. With the full k-points, and relaxed only where that promised a gain, this state lies 0.3 meV per Mn below parallel spins. Relaxing this order promised next to no gain, so its structure is the one to which the parallel start relaxed. The order that is lowest in the list has no final run to set against this one, so the pattern of the opposed spins is in doubt. The gap depends on the order: in r²SCAN+U and on the same k-points, another state, with a net moment of 5.0 μB per formula unit, has a gap that is 0.11 eV narrower. The list leaves out further states, from −0.2 up."]}}